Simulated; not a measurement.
{"formula": "Ba3P3I2", "space_group": "Pnma", "property": "band gap", "method": {"name": "HSE06, without phonons or spin–orbit coupling, but for the values that name the coupling", "program": "dft", "known_error": "In our tests HSE06 closed several narrow gaps, of up to 0.3 eV, and an optical one of 0.75 eV. A zero can also be false where the real crystal has a lower symmetry."}, "notes": ["The calculation keeps the crystal's symmetry, so it could miss a gap that needs orbitals or charges to order, or atoms to pair."], "structure": {"cell": {"a": 17.328, "b": 4.527, "c": 14.151}, "sites": [["Ba", "4c", 0.1275, 0.25, 0.1179], ["Ba", "4c", 0.3414, 0.25, 0.2875], ["Ba", "4c", 0.3553, 0.25, 0.9602], ["P", "4c", 0.2161, 0.25, 0.6262], ["P", "4c", 0.2776, 0.25, 0.4952], ["P", "4c", 0.2897, 0.25, 0.7487], ["I", "4c", 0.0092, 0.25, 0.3645], ["I", "4c", 0.0302, 0.25, 0.8871]], "relaxed_in": "r²SCAN+rVV10", "starting_structure": "a measured one from the Crystallography Open Database"}, "values": {"band_gap_eV": 0.0, "band_gap_with_spin_orbit_eV": 0.0}, "ground_state": {"method": "r²SCAN+rVV10", "program": "dft", "energy_above_hull_meV_per_atom": 0, "band_gap_eV": 0.0, "band_gap_with_spin_orbit_eV": 0.0, "magnetic_order": "none"}, "notes_on_the_results": {"notes": ["When HSE06 is made self-consistent with spin–orbit coupling, there is still no gap."]}, "run_times": {"this_property": ["HSE06 single point with band energies, 2 runs (32 atoms, bands at 8 k-points): 56 s (6 k-points) and 67 s (10 k-points) on 32 vCPUs (AMD EPYC).", "r²SCAN+SOC single point with band energies (32 atoms, 24 k-points, with a search for the band edges over many further k-points): 2.1 min on 16 vCPUs (AMD EPYC).", "HSE06+SOC single point with band energies (32 atoms, 10 k-points, bands at 3 k-points): 13 min on 8 vCPUs (Intel Xeon).", "r²SCAN single point (32 atoms, 8 k-points): 18 s on 4 vCPUs (AMD EPYC).", "r²SCAN single point (32 atoms, 108 k-points): 16 s on 16 vCPUs (AMD EPYC).", "r²SCAN single point with band energies (32 atoms, 60 k-points, bands at 78 k-points): 61 s on 16 vCPUs (AMD EPYC).", "Together these used 3.7 vCPU-hours."]}}